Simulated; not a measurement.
{"formula": "HfZrPtCu", "space_group": "Amm2", "property": "orbital make-up of the electronic states", "method": {"name": "r²SCAN, with Löwdin's projections of the states", "program": "our DFT code", "known_error": "In our tests on 61 crystals, our DFT code and VASP agreed within 0.05 eV on a centre and 1 point on a share nine times in ten, but another choice of orbitals often changes a share by 10 to 60% of itself, and typically moves a centre by 0.1 eV, or by 0.3 for an early metal's d and 0.7 for a metal's p."}, "notes": ["Our DFT code projects the states on free atoms' orbitals, made orthogonal by Löwdin's method, and our own script averages over energy, so counts and shares are approximate.", "A shell's centre is the mean energy of the middle 80% of its filled states, over all its element's atoms, and its marks are the means around their 10% and 90% points. Its count includes its share of the bonds, so a formally empty shell has one too.", "Energies are from the Fermi level, and states are counted down to −12 eV, or −17 for Hf 5d and Zr 4d. A shell may have gaps between its marks, so its centre is a mean and needn't be a level. Weight in a distant band can pull a mark far out, and the centre too.", "Densities of states are of both spins, and are converged to about 5%, except beside narrow peaks and in dips. Those at the Fermi level are averaged over about 0.1 eV, so beside a steep edge they take in its tail.", "The rest of the states lies in shells that aren't named, such as most elements' outer s, or in no orbital, as between the atoms. Most metals' empty p shells aren't projected on, so their neighbours' counts and shares take in part of that weight.", "These states are calculated without spin–orbit coupling, which would split Hf 5d and Pt 5d."], "caution": "The crystal's structure or ground state is in some doubt; see the notes after the results.", "structure": {"cell": {"a": 4.206, "b": 3.381, "c": 10.22}, "sites": [["Hf", "2a", 0, 0, 0], ["Zr", "2b", 0.5, 0, 0.2852], ["Pt", "2b", 0.5, 0, 0.5593], ["Cu", "2a", 0, 0, 0.7264]], "relaxed_in": "r²SCAN", "starting_structure": "a calculated one from the Alexandria database"}, "values": {"filled_shells": {"Hf 5d": {"electrons_per_atom": 3.0, "centre_eV": -2.69, "lower_mark_eV": -5.5, "upper_mark_eV": -0.4}, "Zr 4d": {"electrons_per_atom": 3.1, "centre_eV": -2.29, "lower_mark_eV": -5.3, "upper_mark_eV": -0.3}, "Pt 5d": {"electrons_per_atom": 8.8, "centre_eV": -4.44, "lower_mark_eV": -5.5, "upper_mark_eV": -2.8}, "Cu 3d": {"electrons_per_atom": 9.6, "centre_eV": -3.62, "lower_mark_eV": -4.7, "upper_mark_eV": -3.0}}, "states_at_the_fermi_level_per_eV_per_atom": 0.7, "mean_states_per_eV_per_atom_in_ranges_from_the_fermi_level": {"−1.5 to 0 eV": 0.67, "−0.3 to 0 eV": 0.67, "0 to 0.3 eV": 0.85, "0 to 1.5 eV": 0.86}, "shares_at_the_fermi_level_percent": {"Zr 4d": 44, "Hf 5d": 26, "Pt 5d": 6, "Cu 3d": 5, "the rest": 20}, "states_at_the_fermi_level_per_eV_per_atom_of_its_element": {"Hf 5d": 0.72, "Zr 4d": 1.23, "Pt 5d": 0.16, "Cu 3d": 0.14}}, "ground_state": {"method": "r²SCAN", "program": "our DFT code", "energy_above_hull_meV_per_atom": 23, "magnetic_order": "ferromagnetic", "kind_of_order_is_decided_in_this_method": false}, "notes_on_the_results": {"notes": ["Within 1.5 eV of the Fermi level the density of states, per eV and atom and averaged over about 0.1 eV, is highest (1.01) at +0.85 eV. Within 1.5 eV of the Fermi level it is lowest (0.56) at the lower end of that range.", "The remaining notes are on the crystal's structure and ground state.", "The magnetic order is undecided, since the lowest states are too close to rank with confidence. DFT often gives a metal weak moments that the real one lacks, so this one's may not be real."]}, "run_times": {"this_property": ["Our DFT code, r²SCAN single point with density of states (4 atoms, 1,089 k-points, 6,400-point k-mesh for the density of states, spin-polarised): 89 s on 16 vCPUs (Intel Xeon)."]}}